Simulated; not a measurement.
{"material": "amorphous Zr₃₆Hf₃₅La₂₉ oxide", "nominal_atomic_percent": {"Hf": 12.26, "La": 10.16, "O": 64.97, "Zr": 12.61}, "how_its_cells_were_made": "The learned potential PET-MAD-S 1.6 cooled 6 melts of about 98 atoms (starting temperature 4100 to 4500 K) at 91 to 99 K/ps, with its pressure corrected to DFT's, to 45% of their starting temperature, and then to 300 K in a few ps. VASP, in r²SCAN+rVV10 without spin, then relaxed each glass's atoms and volume at 0 K. Springs kept the hot anions from pairing. So fast a quench leaves more disorder than a real glass has, and the composition may really crystallise or unmix.", "cell": "Number 1 of 6. One cell's values scatter about the glass's.", "atoms_in_the_cell": {"Hf": 12, "La": 10, "O": 65, "Zr": 13}, "structure": {"method": "A learned potential's quench, last relaxed in r²SCAN+rVV10 by our DFT code.", "cubic_cell_side_angstrom": 11.113, "positions_angstrom": {"Hf": [[1.61, 5.11, 9.26], [4.92, 5.58, 2.64], [8.07, 2.68, 8.17], [0.01, 10.43, 0.54], [5.17, 1.86, 8.42], [9.43, 8.88, 4.96], [1.43, 4.05, 3.18], [1.79, 0.59, 3.12], [7.41, 7.9, 8.35], [10.12, 2.11, 5.16], [4.66, 10.68, 0.4], [6.68, 2.85, 0.71]], "La": [[11.07, 8.14, 8.67], [7.03, 10.95, 3.19], [4.62, 4.87, 6.88], [6.36, 7.42, 4.93], [1.61, 6.87, 1.06], [3.24, 2.87, 0.21], [6.93, 3.0, 4.8], [7.2, 8.07, 1.08], [9.11, 5.38, 2.91], [1.6, 6.82, 5.09]], "O": [[1.3, 0.19, 10.22], [0.06, 5.79, 10.28], [10.68, 3.11, 3.31], [5.74, 8.74, 7.41], [4.75, 6.33, 8.71], [9.09, 8.61, 6.93], [6.78, 0.61, 7.74], [2.14, 2.35, 2.29], [0.66, 8.68, 11.03], [9.13, 6.87, 4.89], [9.15, 4.09, 5.4], [8.79, 1.45, 3.74], [7.0, 1.98, 9.88], [6.83, 7.1, 10.07], [5.42, 4.83, 4.56], [3.62, 7.05, 6.32], [4.98, 6.73, 0.91], [1.28, 3.05, 9.63], [0.03, 0.19, 2.37], [5.19, 9.48, 4.68], [3.83, 9.39, 9.95], [9.13, 6.79, 8.8], [5.21, 1.4, 1.13], [2.28, 4.61, 7.46], [2.94, 10.69, 1.81], [9.21, 1.12, 8.84], [1.97, 4.21, 5.0], [10.86, 10.53, 7.95], [1.99, 8.14, 2.93], [4.01, 0.99, 9.97], [1.11, 1.48, 4.97], [4.33, 7.23, 3.63], [0.02, 6.32, 6.92], [2.2, 9.37, 7.49], [7.17, 4.54, 10.67], [6.88, 6.39, 2.86], [8.26, 8.98, 3.29], [2.93, 5.17, 10.71], [6.49, 10.24, 10.95], [7.89, 1.14, 1.17], [7.67, 10.11, 5.6], [8.55, 1.75, 6.41], [0.33, 8.79, 5.34], [2.08, 7.08, 8.9], [9.24, 9.84, 0.41], [8.22, 9.71, 8.96], [10.19, 11.01, 5.52], [9.61, 3.79, 0.69], [9.03, 6.59, 0.89], [9.14, 4.27, 8.45], [2.51, 10.43, 4.56], [6.41, 3.29, 7.29], [10.24, 1.14, 11.08], [7.64, 3.4, 2.42], [7.25, 6.38, 6.91], [11.02, 2.56, 7.1], [0.4, 5.76, 2.93], [2.93, 5.06, 2.36], [1.75, 0.96, 7.63], [5.85, 1.01, 4.84], [4.75, 3.58, 9.51], [5.27, 9.54, 1.99], [5.13, 4.1, 1.14], [3.9, 2.59, 6.95], [4.27, 0.12, 7.55]], "Zr": [[8.18, 0.1, 10.45], [9.27, 5.71, 6.75], [8.83, 10.81, 7.25], [5.7, 10.63, 6.29], [9.12, 5.39, 10.44], [0.15, 1.48, 9.02], [9.59, 2.13, 1.8], [1.93, 2.83, 6.6], [3.7, 9.14, 3.29], [1.03, 10.58, 6.13], [5.33, 5.51, 10.47], [3.75, 7.94, 8.1], [2.8, 10.78, 8.91]]}}, "density": {"method": "The volume that VASP's r²SCAN+rVV10 gave after the learned potential's quench.", "known_error": "It was 4% from the measured density (root mean square) in 45 oxide glasses and dense films.", "g_per_cm3": 6.96}, "thermal_conductivity": {"method": "Calculated by the harmonic theory of Allen and Feldman, in r²SCAN+rVV10 without spin, by our plane-wave PAW DFT code. That relaxed the cell's atoms again at its volume, to 0.003 eV/Å, and found its force constants by perturbation theory, at 500 eV and Γ. They were interpolated to 4×4×4 wavevectors, with the long-ranged forces of the Born charges. A mode's diffusivity sums its couplings to the others by the heat flux, and we gave that sum's delta function a Gaussian's standard deviation of 1 meV, which is four spacings of the lower half of the modes. The modes have Bose–Einstein statistics, and the structure is frozen at every temperature. Anharmonicity, the long free paths of sound waves, any electrons' heat and a film's interfaces are left out.", "known_error": "It usually reads low, and it failed its check on films. For about 55 bulk oxide glasses at room temperature, it gave a median 0.8 of the measured value, and 0.65 to 1.1 for eight in ten. About a quarter of those were measured as diffusivities, which we multiplied by our own heat capacities. For 19 oxide and nitride films the median was 0.8 too, but that range was 0.5 to 1.6, and it predicted the changes between one laboratory's films no better than assuming none. In–Zn and In–Ga–Zn oxides read 0.45 to 0.75, and no oxide of Hf or Zr could be checked. Other temperatures are nearly unchecked, and the cold values can be much lower still, as Si₃N₄'s was at 100 K.", "at_300_k_w_per_m_k": 0.83, "along_x_y_and_z_at_300_k_w_per_m_k": [0.803, 0.847, 0.839], "by_temperature_w_per_m_k": {"100 K": 0.425, "150 K": 0.585, "200 K": 0.698, "250 K": 0.776, "300 K": 0.83, "400 K": 0.894, "500 K": 0.93, "600 K": 0.95}}, "dielectric_response": {"method": "Perturbation theory in r²SCAN+rVV10 by our DFT code, on a shifted 2×2×2 mesh, with the ions' part from the harmonic modes at Γ. One soft mode can dominate that part in a cell.", "known_error": "These weren't themselves checked against measurements. In 356 oxide cells both constants were a median 2% above those of a method in VASP, whose static constant erred by about 25% against measured oxides. That one was 1.6 to 1.8 times too high for five of nine films with much La or Zr, and only 0.4 to 0.6 of the four highest measured constants, those of Nb₂O₅, SrTa₂O₆, LaLuO₃ and a bismuth borate.", "electronic_dielectric_constant": 4.39, "static_dielectric_constant": 24.1, "mean_born_charges_e": {"Hf": 4.86, "La": 4.23, "O": -2.57, "Zr": 5.11}}, "run_times": ["r²SCAN+rVV10 relaxation, perturbation theory with a field and Allen–Feldman sums in our DFT code (100 atoms): 755 s on 16 vCPUs (AMD EPYC)."]}